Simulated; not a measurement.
{"material": "amorphous Si₆₀B₄₀ oxide", "family": "silicate glasses and oxynitrides", "design": {"base": "Si", "second": "B", "second_percent": 40, "third": null, "third_percent": 0, "fourth": null, "fourth_percent": 0, "nitrogen": 0}, "nominal_atomic_percent": {"B": 14.29, "O": 64.29, "Si": 21.43}, "method": "One cell of this glass, which learned potentials quenched from the melt and DFT then relaxed. One cell's values scatter about the glass's. Springs kept the hot anions from pairing. So fast a quench leaves more disorder than a real glass has, and the composition may really crystallise or unmix. VASP then calculated the cells in r²SCAN+rVV10 at one k-point, without spin. A cell counts as relaxed if no force is over 0.15 eV/Å. A learned potential proposes how the ions follow a strain or a field, and directions in which it slides are pinned. That can leave one cell's modulus a fifth too high. The moduli are Voigt's averages, an upper bound. Neighbours are counted within 1.32 times the cation's usual distance to its three nearest anions, and their means are over the cations. The mean bond length averages each kind of bond's median. The formation energy is from the elements' crystals and molecules, whose runs had their own cutoff and k-meshes, with no correction. The electrons' responses are plain r²SCAN's. The spectrum is of independent electrons on a finer mesh, with the empty bands raised by HSE06's shift. Tauc's line is fitted where α is 30,000 to 200,000 per cm, and no gap is given where it ends well below the cells' lowest transitions. The index is at 633 nm, from ε∞ in a finite field, with that spectrum's dispersion.", "check_against_measurements": {"summary": "Against measurements on dense films and bulk glasses of oxides and oxynitrides, this method's mean error, and its root-mean-square error in a change, were: density 1% low and 5% (45 cases); Young's modulus 18% low and 21% (29 cases); index 1% high and 3% (34 cases); dielectric constant κ 3% low and 37% (76 cases); Tauc gap 13% low and 23% (31 cases, and 1 with no value). Over amorphous materials of all sorts, they were 1% high and 2% for 50 bond lengths, and 1% high and 13% for 53 coordination numbers. No formation energy or thermal conductivity was compared.", "properties": {"density": {"bar": "met", "least_change_taken_as_resolved": "12%"}, "Young's modulus": {"bar": "missed, with an error in a change of 21% (23% among films), against a bar of 11% and 64% for predicting no change", "least_change_taken_as_resolved": "26%"}, "refractive index": {"bar": "missed, with an error in a change of 4.1% among films, against a bar of 3.5% and 19% for predicting no change", "least_change_taken_as_resolved": "7%"}, "dielectric constant κ": {"bar": "missed, with an error in a change of 37% (45% among films), against a bar of 15% and 90% for predicting no change", "least_change_taken_as_resolved": "45%"}, "Tauc gap": {"bar": "missed, with an error in a change of 23%, against a bar of 9% and 39% for predicting no change", "least_change_taken_as_resolved": "26%"}, "mean bond length": {"bar": "missed, with an error in a change of 2.7% among films, against a bar of 2% and 22% for predicting no change", "least_change_taken_as_resolved": "4%"}, "mean coordination number": {"bar": "missed, with an error in a change of 13% (15% among films), against a bar of 10% and 69% for predicting no change", "least_change_taken_as_resolved": "17%"}}}, "atoms_in_the_cell": {"B": 14, "O": 63, "Si": 21}, "density_g_per_cm3": 2.023, "youngs_modulus_gpa": 41.285, "mean_coordination": 3.571, "mean_bond_length_angstrom": 1.536, "formation_energy_ev_per_atom": -2.798, "bulk_modulus_gpa": 21.79, "shear_modulus_gpa": 17.431, "failures": [], "structure_from_the_learned_potential": {"cubic_cell_side_angstrom": 11.241, "positions_angstrom": {"B": [[11.016, 10.268, 7.17], [9.458, 6.718, 5.767], [0.224, 4.781, 0.188], [9.413, 3.157, 2.569], [3.094, 4.678, 10.492], [5.228, 4.454, 3.821], [5.103, 9.831, 0.479], [4.104, 2.546, 10.188], [10.245, 0.249, 10.569], [1.271, 10.828, 10.195], [9.777, 4.291, 6.197], [5.031, 9.824, 9.392], [8.452, 7.711, 10.491], [1.882, 9.404, 6.323]], "O": [[8.419, 6.345, 10.524], [6.872, 9.529, 3.91], [2.599, 8.838, 7.304], [8.469, 6.444, 2.674], [6.969, 3.103, 7.727], [9.974, 3.292, 6.861], [10.682, 9.076, 7.788], [7.516, 0.708, 6.932], [2.998, 1.006, 7.209], [0.135, 0.215, 9.799], [5.484, 3.152, 3.464], [0.715, 4.452, 1.436], [6.842, 0.921, 3.402], [8.069, 3.218, 2.781], [6.205, 5.393, 3.631], [9.961, 10.395, 0.091], [4.058, 4.808, 4.408], [2.359, 10.098, 2.616], [1.502, 4.465, 4.007], [6.095, 7.557, 2.268], [5.706, 10.035, 1.675], [9.861, 2.517, 1.462], [2.119, 9.077, 5.022], [11.079, 6.286, 3.057], [3.727, 3.59, 11.0], [3.61, 11.228, 4.782], [8.239, 3.679, 10.903], [8.488, 10.611, 2.145], [9.486, 1.383, 10.468], [4.562, 8.588, 9.084], [0.442, 6.04, 10.921], [8.212, 9.47, 6.955], [4.673, 4.191, 7.755], [1.775, 7.96, 1.015], [4.357, 8.894, 3.721], [3.634, 6.56, 7.82], [6.405, 4.966, 9.613], [0.971, 10.389, 6.565], [9.616, 5.375, 5.47], [8.297, 8.441, 0.401], [10.056, 8.574, 2.255], [2.09, 7.713, 9.649], [9.194, 7.034, 7.058], [5.765, 10.01, 10.545], [3.004, 5.8, 0.017], [2.419, 4.633, 6.485], [1.407, 10.463, 0.253], [5.236, 1.683, 6.12], [2.927, 2.479, 5.036], [7.423, 2.747, 5.217], [10.298, 3.776, 3.393], [4.741, 10.913, 8.618], [2.24, 10.617, 9.258], [10.796, 3.855, 10.678], [3.222, 1.59, 9.831], [8.65, 8.354, 9.312], [5.37, 2.526, 9.686], [3.795, 9.447, 0.434], [6.708, 5.352, 1.012], [10.1, 0.025, 7.024], [9.579, 7.62, 4.752], [8.779, 11.017, 4.796], [2.552, 4.627, 9.21]], "Si": [[1.82, 6.901, 11.026], [7.455, 5.089, 10.844], [0.306, 4.739, 2.979], [5.885, 3.728, 8.72], [5.735, 8.975, 2.91], [7.76, 10.839, 3.559], [9.6, 2.843, 11.14], [9.166, 8.478, 7.801], [6.954, 2.502, 3.687], [3.278, 5.001, 7.799], [2.719, 4.076, 4.983], [2.337, 9.482, 1.126], [6.765, 2.056, 6.519], [3.111, 9.87, 4.036], [3.709, 1.276, 5.769], [6.899, 6.169, 2.395], [9.794, 7.247, 3.158], [3.314, 0.435, 8.677], [9.208, 9.52, 1.213], [8.641, 10.945, 6.414], [3.198, 7.952, 8.486]]}}, "structure_relaxed_by_dft": {"cubic_cell_side_angstrom": 11.281, "positions_angstrom": {"B": [[11.049, 10.315, 7.21], [9.467, 6.733, 5.793], [0.231, 4.807, 0.195], [9.458, 3.176, 2.585], [3.106, 4.702, 10.52], [5.256, 4.458, 3.821], [5.133, 9.856, 0.478], [4.103, 2.561, 10.205], [10.28, 0.247, 10.621], [1.268, 10.86, 10.226], [9.772, 4.299, 6.24], [5.042, 9.851, 9.426], [8.479, 7.745, 10.53], [1.89, 9.457, 6.351]], "O": [[8.437, 6.378, 10.569], [6.886, 9.574, 3.934], [2.612, 8.893, 7.333], [8.505, 6.444, 2.673], [6.984, 3.112, 7.749], [9.989, 3.29, 6.883], [10.715, 9.122, 7.832], [7.538, 0.71, 6.952], [3.018, 0.983, 7.223], [0.119, 0.186, 9.829], [5.52, 3.155, 3.459], [0.719, 4.488, 1.447], [6.883, 0.92, 3.425], [8.114, 3.217, 2.81], [6.231, 5.4, 3.624], [9.995, 10.444, 0.12], [4.086, 4.803, 4.422], [2.368, 10.132, 2.623], [1.523, 4.467, 4.016], [6.138, 7.584, 2.299], [5.744, 10.047, 1.676], [9.9, 2.542, 1.47], [2.138, 9.135, 5.046], [11.124, 6.304, 3.084], [3.724, 3.604, 11.023], [3.632, 11.274, 4.784], [8.291, 3.712, 10.954], [8.523, 10.625, 2.178], [9.537, 1.396, 10.524], [4.572, 8.617, 9.101], [0.454, 6.069, 10.965], [8.25, 9.51, 6.987], [4.698, 4.235, 7.789], [1.794, 8.002, 1.002], [4.371, 8.938, 3.719], [3.62, 6.594, 7.824], [6.435, 4.969, 9.654], [0.96, 10.426, 6.592], [9.589, 5.381, 5.514], [8.329, 8.483, 0.398], [10.083, 8.583, 2.262], [2.101, 7.744, 9.674], [9.236, 7.075, 7.085], [5.789, 10.016, 10.578], [3.012, 5.83, 0.004], [2.444, 4.638, 6.501], [1.419, 10.507, 0.249], [5.255, 1.68, 6.146], [2.949, 2.486, 5.063], [7.435, 2.755, 5.237], [10.346, 3.805, 3.404], [4.744, 10.951, 8.668], [2.24, 10.66, 9.288], [10.845, 3.874, 10.729], [3.222, 1.603, 9.841], [8.682, 8.382, 9.346], [5.37, 2.54, 9.696], [3.813, 9.506, 0.44], [6.732, 5.38, 1.009], [10.127, 0.031, 7.065], [9.594, 7.623, 4.762], [8.809, 11.049, 4.827], [2.572, 4.661, 9.232]], "Si": [[1.831, 6.938, 11.057], [7.487, 5.111, 10.883], [0.322, 4.758, 2.996], [5.908, 3.745, 8.745], [5.761, 9.005, 2.925], [7.793, 10.873, 3.588], [9.645, 2.861, 11.185], [9.202, 8.514, 7.838], [6.988, 2.505, 3.7], [3.292, 5.028, 7.818], [2.742, 4.084, 4.996], [2.351, 9.529, 1.124], [6.785, 2.06, 6.542], [3.123, 9.913, 4.045], [3.728, 1.273, 5.787], [6.929, 6.185, 2.399], [9.825, 7.255, 3.168], [3.316, 0.432, 8.703], [9.24, 9.548, 1.226], [8.672, 10.99, 6.447], [3.204, 7.987, 8.503]]}}, "run_times": ["melt and quench on the learned potential PET-MAD-S 1.6 (with VASP's single points, to correct its pressure), 4 runs (98 atoms): 6,847 to 7,522 s each on 4 vCPUs (AMD EPYC).", "r²SCAN+rVV10 relaxation in VASP, 6 runs (98 atoms): 209 to 613 s each on 16 vCPUs (AMD EPYC, Intel Xeon).", "r²SCAN response to a field in VASP, 4 runs (98 atoms): 693 to 1,427 s each on 16 vCPUs (AMD EPYC, Intel Xeon).", "r²SCAN response to a field in VASP (again, by damped steps, as the Born charges had missed their sum rule), 3 runs (98 atoms): 842 to 2,381 s each on 16 vCPUs (AMD EPYC, Intel Xeon).", "r²SCAN+rVV10 force constants in VASP, 4 runs (98 atoms): 321 to 613 s each on 16 vCPUs (AMD EPYC, Intel Xeon).", "r²SCAN+rVV10 elastic constants in VASP, 5 runs (98 atoms): 634 to 818 s each on 16 vCPUs (AMD EPYC, Intel Xeon).", "HSE06 levels in VASP, 4 runs (98 atoms): 84 to 139 s each on 16 vCPUs (AMD EPYC, Intel Xeon).", "r²SCAN optical spectrum in VASP, 4 runs (98 atoms): 345 to 587 s each on 16 vCPUs (AMD EPYC, Intel Xeon).", "melt and quench on the learned potential PET-MAD-S 1.6, 2 runs (98 atoms): 8,345 to 8,552 s each on 4 vCPUs (AMD EPYC).", "r²SCAN+rVV10 elastic constants in VASP, with no result: 1,055 s on 16 vCPUs (AMD EPYC)."]}